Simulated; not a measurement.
{"formula": "CaVO3", "space_group": "Pnma", "property": "core-level binding energy in X-ray photoemission", "of": {"line": "Ca 2p3/2"}, "method": {"name": "HSE06 without the valence electrons' spin–orbit coupling, with a core electron taken out of one atom in a supercell of 80 atoms, and the valence electrons relaxed (ΔSCF)", "program": "dft", "known_error": "In our tests without moments, this calculation in HSE06 missed 25 measured lines of B to Ti by 0.45 eV on average, mostly on the low side."}, "notes": ["The spins were started in the crystal's antiferromagnetic order, but without its U.", "Counted from the valence band's top, an energy tells as much of that top as of the atom's charge, and a spectrum that is counted from the Fermi level would lie higher.", "The energies are the calculation's own, with no measured line to set their scale. In the supercell, the DFT code's search for a lower state of the electrons was off. Satellites, vibrations and surfaces are left out.", "The remaining notes are on the crystal's structure and ground state.", "r²SCAN+U can choose the wrong magnetic order, or give one to a crystal that really has none.", "A U can give moments to a compound with one d electron that really has none, as it does the metal SrVO₃, and VO₂, whose ions really pair."], "values": {"binding_energy_from_the_valence_band_top_eV": 343.53, "counted_from": "the valence band's top"}, "structure": {"cell": {"a": 5.302, "b": 7.669, "c": 5.296}, "sites": [["Ca", "4c", 0.036, 0.25, 0.4961], ["V", "4a", 0, 0, 0], ["O", "4c", 0.4851, 0.25, 0.5677], ["O", "8d", 0.2183, 0.5343, 0.7011]], "relaxed_in": "r²SCAN+U (U = 1 eV on V)", "starting_structure": "a calculated one from the Materials Project"}, "ground_state": {"method": "r²SCAN+U", "program": "dft", "energy_above_hull_meV_per_atom": 0, "magnetic_order": "antiferromagnetic"}, "notes_on_the_results": {"notes": ["The hole leaves the supercell charged. The DFT code adds 0.25 eV for its periodic images, with the electrons' permittivity of 7.6 to 9.7 that it gives in PBEsol+U."]}, "run_times": {"this_property": ["HSE06 single point (20 atoms, 32 k-points, spin-polarised): 5.0 min on 16 vCPUs (AMD EPYC).", "PBEsol+U DFPT permittivity and Born charges with their ground state (20 atoms, 150 k-points, 600-point k-mesh for the field's response in a reduced basis, spin-polarised): 4.2 min on 32 vCPUs (AMD EPYC).", "pydefect, image-charge correction: 2 s on 4 vCPUs (AMD EPYC).", "HSE06 ΔSCF core-level binding energy from a ground state and a core-hole run (80 atoms, 2×2×2 k-mesh, spin-polarised): 2.4 h on 32 vCPUs (Intel Xeon).", "r²SCAN+U single point (20 atoms, 32 k-points, spin-polarised): 16 s on 4 vCPUs (AMD EPYC).", "r²SCAN+U single point (20 atoms, 108 k-points, spin-polarised): 14 s on 16 vCPUs (AMD EPYC).", "r²SCAN single point (20 atoms, 32 k-points, spin-polarised): 28 s on 4 vCPUs (AMD EPYC).", "r²SCAN ΔSCF core-level binding energy from a ground state and a core-hole run (80 atoms, 3×3×3 k-mesh, spin-polarised): 6.9 min on 16 vCPUs (AMD EPYC).", "Together these used 81 vCPU-hours."]}}